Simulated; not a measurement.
{"formula": "La8P3Se5", "space_group": "R-3m", "property": "electric field gradients and quadrupole couplings", "method": {"name": "r²SCAN+rVV10", "program": "dft", "known_error": "In our tests on 74 crystals, 83 quadrupole couplings of various elements lay typically 10% from the measured ones, and within 25% four times in five, though small ones can be far off."}, "notes": ["The gradients are for atoms at rest. Vzz is the tensor's principal value of largest size. A coupling is the size of eQVzz/h, for the isotope's tabulated quadrupole moment Q (Stone, IAEA, INDC(NDS)-0833, 2021). A site's number counts its element's sites in the structure's order."], "caution": "Some of these results are doubtful; see the notes after them.", "structure": {"cell": {"a": 8.543, "c": 21.23}, "sites": [["La", "6c", 0, 0, 0.2442], ["La", "18h", 0.1626, 0.8374, 0.0879], ["P", "9d", 0.5, 0, 0.5], ["Se", "3a", 0, 0, 0], ["Se", "3b", 0, 0, 0.5], ["Se", "9e", 0.5, 0, 0]], "relaxed_in": "r²SCAN+rVV10", "starting_structure": "a guess, made by putting other elements into another crystal's structure, and relaxing or resizing it with learned potentials"}, "values": {"sites": {"La1": {"Vzz_1e21_V_per_m2": 0.0}, "La2": {"Vzz_1e21_V_per_m2": 3.31, "asymmetry": 0.06, "Vzz_axis": "towards a neighbouring Se", "isotope": "139La", "quadrupole_coupling_size_MHz": 16.5, "highest_NQR_line_MHz": 3.53}, "P": {"Vzz_1e21_V_per_m2": -0.39, "asymmetry": 0.73}, "Se1": {"Vzz_1e21_V_per_m2": -0.6, "asymmetry": 0.0}, "Se2": {"Vzz_1e21_V_per_m2": 1.14, "asymmetry": 0.0}, "Se3": {"Vzz_1e21_V_per_m2": -0.88, "asymmetry": 0.29}}}, "ground_state": {"method": "r²SCAN+rVV10", "program": "dft", "energy_above_hull_meV_per_atom": 1, "magnetic_order": "none"}, "notes_on_the_results": {"notes": ["At La1, Vzz is under 0.005 in size, and is counted as zero.", "At P, Se1, Se2 and Se3, a coarser mesh of k-points may change the gradient by up to a quarter, or by 0.04 × 10²¹ V/m² where it is small."]}, "run_times": {"this_property": ["r²SCAN+rVV10 single point with electric field gradients, 2 runs (16 atoms): 17 s (432 k-points) and 20 s (6×6×6 k-mesh) on 16 vCPUs (AMD EPYC)."]}}